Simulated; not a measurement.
{"formula": "SrPd4CuIn2", "space_group": "R-3m", "property": "plasma frequency and Fermi velocity", "method": {"name": "r²SCAN", "program": "The DFT code and BoltzTraP2 26.3.1", "known_error": "In our tests on 28 metals, its plasma frequencies missed the measured ones by 13% in the median and were mostly too high, most of all in the magnets Fe and FeSn, at 1.7 and 2.6 times the measured."}, "notes": ["BoltzTraP2 interpolated the bands from 1008 irreducible k-points. The sums over the Fermi surface are at 300 K, without spin–orbit coupling. The plasma frequency is Drude's, unscreened. All electrons are taken to have one mean free path λ, which isn't calculated. Correlations that make electrons heavier are left out."], "values": {"plasma_frequency_eV": 5.65, "rms_fermi_velocity_1e5_m_per_s": 7.23, "resistivity_times_mean_free_path_1e-16_ohm_m2": 12.0, "lowest_plasma_frequency_eV": 4.0, "highest_plasma_frequency_eV": 6.32, "resistivity_times_mean_free_path_along_best_axis_1e-16_ohm_m2": 9.59, "resistivity_times_mean_free_path_along_worst_axis_1e-16_ohm_m2": 23.7}, "structure": {"cell": {"a": 4.484, "c": 26.776}, "sites": [["Sr", "3a", 0, 0, 0], ["Pd", "6c", 0, 0, 0.1315], ["Pd", "6c", 0, 0, 0.4066], ["Cu", "3b", 0, 0, 0.5], ["In", "6c", 0, 0, 0.2349]], "relaxed_in": "r²SCAN", "starting_structure": "a calculated one from the Alexandria database"}, "ground_state": {"method": "r²SCAN", "program": "dft", "energy_above_hull_meV_per_atom": 75, "magnetic_order": "none"}, "notes_on_the_results": {"notes": ["The plasma frequency is 6.32 eV in the ab plane and 4.00 along c, with a root mean square of 5.65. On their own k-mesh, these sums have 0.45 states per eV and atom at the Fermi level.", "The resistivity times λ is 9.59 × 10⁻¹⁶ Ω m² in the ab plane and 23.7 along c, with a harmonic mean of 12.0."]}, "run_times": {"this_property": ["r²SCAN single point with band energies (8 atoms, 338 k-points, bands at 60 k-points): 13 s on 4 vCPUs (AMD EPYC).", "r²SCAN single point with band energies, 6 runs (8 atoms, 338 k-points): from 9 s (bands at 144 k-points) to 27 s (bands at 1,008 k-points) on 16 vCPUs (AMD EPYC), summing to 1.7 min.", "BoltzTraP2, band interpolation and Boltzmann transport, 4 runs (8 atoms, 5 bands): from 14 s (144 irreducible k-points) to 24 s (1,008 irreducible k-points) on 4 vCPUs (AMD EPYC), summing to 70 s.", "Together these used 32 vCPU-minutes."]}}